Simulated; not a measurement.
{"formula": "LiMgInMo3O12", "space_group": "P-1", "property": "band gap under pressure", "method": {"name": "r²SCAN, from cells of slightly less and more volume with the shape and atoms relaxed, at 0 K", "program": "dft", "known_error": "In our tests of r²SCAN on nine mostly stiff crystals without moments, the gap's dE/d ln V was on average 1.0 eV from the measured one and its dE/dP 7 meV per GPa, though a soft crystal's error per GPa can be many times that."}, "notes": ["The remaining notes are on the crystal's structure and ground state.", "In a wide-gap oxide of Ti, V, Nb, Ta, Mo or W, the gap in r²SCAN is typically 0 to 15% below the measured edge of absorption, by our tests."], "values": {"gap_slope_with_pressure_meV_per_GPa": 24.1, "gap_slope_with_log_volume_eV": -1.55, "least_direct_gap_slope_with_log_volume_eV": -1.57, "hydrostatic_bulk_modulus_GPa": 64.3}, "structure": {"cell": {"a": 6.988, "b": 8.45, "c": 9.759, "alpha": 96.18, "beta": 106.52, "gamma": 101.67}, "sites": [["Li", "2i", 0.0411, 0.1075, 0.3004], ["Mg", "2i", 0.4609, 0.3058, 0.5061], ["In", "2i", 0.2459, 0.6979, 0.9045], ["Mo", "2i", 0.017, 0.2995, 0.617], ["Mo", "2i", 0.3018, 0.3973, 0.1659], ["Mo", "2i", 0.4943, 0.0072, 0.2486], ["O", "2i", 0.002, 0.1244, 0.695], ["O", "2i", 0.0582, 0.2667, 0.1469], ["O", "2i", 0.1492, 0.2804, 0.4863], ["O", "2i", 0.1506, 0.4762, 0.7565], ["O", "2i", 0.2353, 0.6873, 0.4689], ["O", "2i", 0.2492, 0.5629, 0.0814], ["O", "2i", 0.267, 0.8755, 0.7614], ["O", "2i", 0.3393, 0.9051, 0.074], ["O", "2i", 0.3623, 0.1406, 0.3163], ["O", "2i", 0.4397, 0.2971, 0.0734], ["O", "2i", 0.4448, 0.4752, 0.351], ["O", "2i", 0.4568, 0.136, 0.6398]], "relaxed_in": "r²SCAN", "starting_structure": "a calculated one from the Materials Project"}, "ground_state": {"method": "r²SCAN", "program": "dft", "energy_above_hull_meV_per_atom": 0, "band_gap_eV": 3.73, "magnetic_order": "none"}, "notes_on_the_results": {"notes": ["With 2% less and more volume (steps of 0.02 in ln V), and the shape and atoms relaxed, the pressure changes by +1.32 and −1.25 GPa, which is a bulk modulus of 64.3 GPa. Each 1% of volume changes a by 0.29%, b by 0.30% and c by 0.43%, and the angles too.", "The r²SCAN gap changes by +31 meV when squeezed and by −31 meV when stretched, so dE/d ln V is −1.55 eV and dE/dP is 24.1 meV per GPa.", "The least direct gap changes by +32 meV when squeezed and by −31 meV when stretched, so its dE/d ln V is −1.57 eV and its dE/dP is 24.5 meV per GPa."]}, "run_times": {"this_property": ["r²SCAN relaxation in a fixed cell, 11 runs (36 atoms, 90 k-points): from 48 s (4 steps) to 98 s (5 steps) on 16 vCPUs (AMD EPYC), summing to 14 min.", "r²SCAN single point with band energies, 3 runs (36 atoms, 24 k-points, bands at 80 k-points): 24 to 36 s each on 16 vCPUs (AMD EPYC), summing to 89 s.", "Together these used 4.0 vCPU-hours."]}}